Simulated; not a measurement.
{"formula": "RuGe", "space_group": "P2_13", "property": "core-level shift in X-ray photoemission", "of": {"line": "Ge 3d", "reference": "germanium, in space group 227"}, "method": {"name": "r²SCAN without spin–orbit coupling, with a core electron taken out of one atom in a supercell of 32 atoms, and the valence electrons relaxed (ΔSCF). Our own script subtracts the reference crystal's result", "program": "VASP 6.6.1, with our DFT code and pydefect 0.10.1 for a charged supercell's images", "known_error": "In our tests on 31 lines of mostly covalent crystals with a gap and no oxygen or halogen, it missed the measured shifts by 0.3 eV on average, usually too high, and by about 0.9 in diamond, AlN and ZnS, while in ionic oxides most shifts were about 1 eV too high."}, "notes": ["The hole leaves the supercell charged. The screening part includes a correction of +0.07 eV for its periodic images, with the electrons' permittivity of 42.2 that our DFT code gives in r²SCAN.", "Counted from the valence band's top, as the known error's measurements of such crystals are too, a shift tells as much of that top as of the atom's charge. Counted from the Fermi level, as most spectra are, the line would lie higher by up to that top's real distance from the conduction band. The top is r²SCAN's, whose error differs between kinds of state, so a small shift between two crystals with unlike tops may be the functional's.", "The reference is counted from its valence band's top, so the shift is higher than it would be from its Fermi level, by up to its gap. The reference's hole is corrected for its periodic images, and that is subtracted with it.", "A positive shift is a higher binding energy than the reference's. The initial-state part is from the level's depth in the ground state, and the screening part is positive where the hole is screened less well than in the reference. Satellites, vibrations and surfaces are left out.", "The level's depth is from the crystal's own cell, and the screening part from two runs of the supercell with the same settings, with the hole and without. There the hole's atom is a species of its own, and the others may have softer PAW files.", "The reference was calculated at its measured structure.", "The remaining notes are on the crystal's structure and ground state.", "In an intermetallic compound, boride, carbide or silicide of a transition metal, the gap in r²SCAN can be too wide as well as too narrow."], "caution": "The crystal's structure or ground state is in some doubt; see the notes after the results.", "values": {"binding_energy_from_the_valence_band_top_eV": 29.06, "binding_energy_shift_eV": -0.3, "initial_state_part_eV": -0.06, "screening_part_eV": -0.24, "counted_from": "the valence band's top", "reference_counted_from": "the valence band's top"}, "structure": {"cell": {"a": 4.854}, "sites": [["Ru", "4a", 0.3727, 0.3727, 0.3727], ["Ge", "4a", 0.6639, 0.6639, 0.6639]], "relaxed_in": "r²SCAN", "starting_structure": "a calculated one from the Materials Project"}, "ground_state": {"method": "r²SCAN", "program": "our DFT code", "energy_above_hull_meV_per_atom": 7, "magnetic_order": "none"}, "notes_on_the_results": {"notes": ["The remaining notes are on the crystal's structure and ground state.", "Learned potentials relaxed some other structures of this formula and put them higher, and DFT didn't calculate them, so one may still be lower."]}, "run_times": {"this_property": ["Our DFT code, r²SCAN DFPT permittivity and Born charges with their ground state (8 atoms, 250 k-points, 1,024-point k-mesh for the density and further k-points of its own for the field's response): 19 s on 16 vCPUs (AMD EPYC).", "Our DFT code, r²SCAN DFPT permittivity and Born charges with their ground state (2 atoms, 9×9×9 k-mesh, 9×9×9 k-mesh for the density and further k-points of its own for the field's response): 6 s on 4 vCPUs (AMD EPYC).", "pydefect, image-charge correction, 2 runs: 1 to 3 s each on 4 vCPUs (AMD EPYC).", "Its runs, timed or not, include those on its reference."]}}